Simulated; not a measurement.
{"formula": "Mg3P2", "space_group": "R-3c", "property": "Bader charges", "method": {"name": "r²SCAN, with Bader's analysis of the density", "program": "our DFT code", "known_error": "In our tests on over 100 crystals, our DFT code's and VASP's mean charges of an element differed by 0.01 e in the median, and by about 0.3 e at most, in perchlorates, where our DFT code's match a calculation with all the electrons."}, "notes": ["A Bader charge is not an oxidation state: in a salt it's usually smaller, and in an alloy it also counts how the atoms share the space.", "Our own script averages the atoms' charges, and gives any maximum of the density on a bond between two like atoms of a non-metal or metalloid to those atoms.", "The remaining notes are on the crystal's structure and ground state.", "The gap in r²SCAN is typically 20 to 30% too narrow, by our tests."], "caution": "The crystal's structure or ground state is in some doubt; see the notes after the results.", "structure": {"cell": {"a": 6.612, "c": 16.44}, "sites": [["Mg", "18e", 0.2806, 0, 0.25], ["P", "12c", 0, 0, 0.1351]], "relaxed_in": "r²SCAN", "starting_structure": "a calculated one from the Open Quantum Materials Database"}, "values": {"mean_charges_e": {"Mg": 1.63, "P": -2.44}, "mean_basin_volumes_Å3": {"Mg": 6.8, "P": 41.7}}, "ground_state": {"method": "r²SCAN", "program": "our DFT code", "energy_above_hull_meV_per_atom": 73, "magnetic_order": "none"}, "notes_on_the_results": {"notes": ["The remaining notes are on the crystal's structure and ground state.", "The crystal lies 73 meV per atom above another structure of this formula, a measured one (COD 1011360) in space group Ia-3."]}, "run_times": {"this_property": ["Our DFT code, r²SCAN single point with Bader charges (10 atoms, 6×6×6 k-mesh): 16 s on 4 vCPUs (Intel Xeon)."]}}